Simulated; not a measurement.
{"subject": "A step of wet etching: the Si–O bond of Si(OSiH₃)F₂–OSiH₃, attacked in water by HF₂⁻ with NH₄⁺, with 3 further water molecules", "context": "The cluster is a free molecule that stands for one site of SiO₂, with no lattice to hold it. The etchant is met in buffered HF. Clusters and etchants are crossed systematically, so this needn't be a workable etch, and one step's rate isn't a film's etch rate.", "cluster_smiles": "F[Si:1](F)(O[SiH3])[O:2][SiH3]", "etchant_smiles": "[F-:3].F.[NH4+]", "numbered_atoms": "1 is the centre, 2 leaves it, and 3 or an atom like it attacks. Protons on N, O, S and halogens are free to move, so the names are of the starting forms.", "total_charge": 0, "method": {"search": "A learned potential (OrbMol-v2), with a correction for the solvent that we fitted to DFT, searched at random for the complexes, intermediates and saddles, with protons passing directly or by way of the other molecules. It kept only paths on which the named etchant breaks the named bond, though a water may bind the centre too, and which leave the cluster's other bonds whole. So an attack by another of the molecules, on another bond or on a capping group may be faster. Most of that search ran on a quicker network that we taught to copy the potential, which then refined the lowest. All structures are closed shells, so no path by way of radicals, or of the solid's own electrons and holes, was searched.", "structures_and_vibrations": "B3LYP-D4 in PySCF, in a C-PCM continuum of water with SMD's radii (but at least 2 Å for metals), then converged the lowest candidates, followed each saddle downhill to both its ends by relaxations in short steps, and gave the vibrations, by differences of its forces. Its basis is def2-SVP on H to F, and def2-TZVP on heavier atoms without the main groups' f functions, with diffuse functions on N, chalcogens and halogens. Every structure, vibration and energy here is from DFT or beyond. ", "energies": "Final energies are single points by PySCF, in the def2-TZVPD basis with density fitting, in SMD's continuum of water at 25 °C, with SMD18's radii for Br and I and at least 2 Å for each metal. Elements past Kr have def2's scalar-relativistic core potentials, and there is no other relativity, no spin–orbit coupling and no counterpoise correction. The second continuum is C-PCM, with 1.2 times the van der Waals radii (1.32 Å for H, and at least 2.4 Å for metals) and no surface tensions. The values in a vacuum are on the same structures. There most ions with two or more negative charges don't bind their last electrons, which only the basis holds in. CCSD(T) is a composite estimate of its basis limit in a vacuum, with ωB97M-V's solvation energy added: Hartree–Fock in quadruple zeta, MP2's correlation extrapolated from triple and quadruple zeta (both by PySCF), and Psi4's DLPNO-CCSD(T) less its local MP2 in triple zeta, with its normal cut-offs, but for a tight one on pairs and looser ones on triples. The bases are jun-cc-pV(n+d)Z for H, B to F and Al to Cl, cc-pwCVnZ for the d block, and aug-cc-pwCVnZ less its highest diffuse shell for the heavier p block, with core potentials from Cu on. The d block's outer cores and the heavier p block's d shells are correlated, and other cores are frozen. On 14 small reactions of ours, the local approximation was 0.014 eV (0.6% of their mean size) from canonical CCSD(T) on average, and at most 0.04 eV (3%), and bound every complex a little too weakly.", "charges_and_bond_orders": "Charges, Wiberg's bond orders (both in intrinsic atomic orbitals) and frontier levels are ωB97M-V's in SMD. Atoms are numbered by their lines in that point's own structure, and angles are in degrees.", "free_energies": "A free energy adds to each method's energy the zero-point and thermal terms of a rigid rotor and harmonic oscillator, with Grimme's free-rotor entropy for soft modes, at 1 mol/L. Each state is the lowest arrangement that was found for it, with no symmetry number or entropy of conformers, so values are for one bond. Changes of conformer and of hydrogen bonds, the moves of protons away from an intermediate's centre or within the reactants' and products' complexes, and a metal's uptake of water are all taken to be fast.", "barriers_and_rates": "The barrier is the largest rise in free energy along the path, from the separate reactants, their complex, or any intermediate that is reached before that rise's top. B3LYP-D4, with estimated thermal terms, judges which minima off the path are so reached. But where such a minimum seemed deep enough to raise the barrier, and its way in lay within about 30 kJ/mol of that top, ωB97M-V at 25 °C settles it for all methods. Every method's barrier is along the path that is lowest by ωB97M-V, which needn't be its own lowest. Rates are Eyring's, with no tunnelling or recrossing. The continuum is that of pure water at 25 °C at every temperature, which is a rough stand-in for a hot or concentrated bath, and its own entropy is counted in the energy. Bringing molecules together costs a gas's entropy here, so a barrier from the separate reactants probably grows too fast with temperature, by roughly 15 kJ/mol in 100 K, and these rates give no reliable activation energy."}, "known_errors": "These calculations missed their check against measurements, in every method. On 31 measured rates of molecules in water, ωB97M-V's barriers are 13 kJ/mol (17%) off on average, which is over a hundredfold in rate. It orders 49 of 53 clearly different pairs of molecules' rates rightly, but its differences are about as far off as the measured ones are large. Against 19 etch rates of Si, Ge and their compounds, each taken as one site's barrier, it's 27 kJ/mol (30%) off, and orders only 16 of 21 clear pairs rightly, so it doesn't predict selectivities. Its 22 activation energies are 30 kJ/mol (51%) too low on average. No molecule tested an oxidation, fluoride's attack on Si, or any bond of Si or Ge but Si–O, and nothing tested HfO₂, ZrO₂, a low-k film or any III–V compound but AlN. For Si–O bonds, ωB97M-V's barriers are 13 kJ/mol (19%) too high on average for four methylsiloxanes with H₃O⁺ and OH⁻, but 30 (30%) too low against six etch rates of silica. In our own tests, three new searches in place of the one, with an earlier and less thorough way of following them up, moved 102 barriers by 4 kJ/mol (6%) on average, 13 of them by over 10, and by at most 26. Converging and vibrating the structures again in a triple-zeta basis on every atom moved 21 smaller cases' barriers by 1.2 kJ/mol (1.4%) on average, and by at most 4. The forces leave out the grid's response. Adding it, on a finer grid, moved 34 structures' free energies by 0.3 kJ/mol on average (0.4% of a typical barrier), and by at most 3.", "separate_reactants": {"about": "The zero of every level is the cluster alone at 1 mol/L, and the etchant together with its waters at 1 mol/L, each in the continuum. That leaves out the coming together of HF₂⁻ and NH₄⁺ from a dilute bath, whose free energy is +11 kJ/mol by ωB97M-V at 1 mol/L, from three waters round each.", "cluster": {"centre": "Si2", "centre's_charge": 2.09, "centre's_neighbours": [{"atoms": "Si2–O6", "group": "O(Si), which leaves", "length_ang": 1.59, "bond_order": 0.78, "charge": -1.02, "hydrogen_bonds_accepted": 0}, {"atoms": "Si2–F1", "group": "F", "length_ang": 1.597, "bond_order": 0.64, "charge": -0.58, "hydrogen_bonds_accepted": 0, "angle_from_the_leaving_atom": 109}, {"atoms": "Si2–F3", "group": "F", "length_ang": 1.596, "bond_order": 0.64, "charge": -0.58, "hydrogen_bonds_accepted": 0, "angle_from_the_leaving_atom": 109}, {"atoms": "Si2–O4", "group": "O(Si)", "length_ang": 1.589, "bond_order": 0.78, "charge": -1.02, "hydrogen_bonds_accepted": 0, "angle_from_the_leaving_atom": 115}], "highest_filled_eV": -11.351, "lowest_empty_eV": 0.655, "imaginary_modes_counted_as_real_per_cm": ["36i"]}, "etchant_with_its_waters": {"molecules": "HF₂⁻ + NH₄⁺ + 3 H₂O", "highest_filled_eV": -11.541}}, "mechanism": "associative: the centre takes a new group, and the bond breaks afterwards", "lowest_path_found": [{"point": "the reactants' complex", "molecules": "Si₃H₆O₂F₂ + HF₂⁻ + NH₄⁺ + 3 H₂O", "free_energy_at_25_C_kJ_per_mol": {"ωB97M-V": 20.1, "PBE0-D3(BJ)": 26.8, "r²SCAN-D4": 19.2, "LC-ωPBE-D3(BJ)": 25.2, "ωB97M-V in C-PCM": 26.4}, "energy_without_thermal_terms_by_ωB97M-V_kJ_per_mol": -40.2, "centre": "Si2", "centre's_charge": 2.06, "centre's_neighbours": [{"atoms": "Si2–O6", "group": "O(Si), which leaves", "length_ang": 1.595, "bond_order": 0.77, "charge": -1.01, "hydrogen_bonds_accepted": 0}, {"atoms": "Si2–F1", "group": "F", "length_ang": 1.602, "bond_order": 0.63, "charge": -0.58, "hydrogen_bonds_accepted": 0, "angle_from_the_leaving_atom": 107}, {"atoms": "Si2–F3", "group": "F", "length_ang": 1.598, "bond_order": 0.64, "charge": -0.57, "hydrogen_bonds_accepted": 0, "angle_from_the_leaving_atom": 111}, {"atoms": "Si2–O4", "group": "O(Si)", "length_ang": 1.594, "bond_order": 0.78, "charge": -1.01, "hydrogen_bonds_accepted": 0, "angle_from_the_leaving_atom": 117}], "imaginary_modes_counted_as_real_per_cm": ["10i"]}, {"point": "saddle 1", "what": "Between the two ends of its descents, Si2–F8 forms.", "unstable_mode_per_cm": "155i", "that_mode_mostly_changes": ["Si2–F8"], "free_energy_at_25_C_kJ_per_mol": {"ωB97M-V": 23.8, "PBE0-D3(BJ)": 32.5, "r²SCAN-D4": 20.7, "LC-ωPBE-D3(BJ)": 29.4, "ωB97M-V in C-PCM": 38.9}, "energy_without_thermal_terms_by_ωB97M-V_kJ_per_mol": -42.1, "centre": "Si2", "centre's_charge": 2.02, "centre's_neighbours": [{"atoms": "Si2–O6", "group": "O(Si), which leaves", "length_ang": 1.612, "bond_order": 0.75, "charge": -1.01, "hydrogen_bonds_accepted": 0}, {"atoms": "Si2–F1", "group": "F", "length_ang": 1.607, "bond_order": 0.63, "charge": -0.58, "hydrogen_bonds_accepted": 0, "angle_from_the_leaving_atom": 116}, {"atoms": "Si2–F3", "group": "F", "length_ang": 1.629, "bond_order": 0.59, "charge": -0.61, "hydrogen_bonds_accepted": 0, "angle_from_the_leaving_atom": 100}, {"atoms": "Si2–O4", "group": "O(Si)", "length_ang": 1.61, "bond_order": 0.75, "charge": -1.01, "hydrogen_bonds_accepted": 0, "angle_from_the_leaving_atom": 120}, {"atoms": "Si2–F8", "group": "F", "length_ang": 2.277, "bond_order": 0.17, "charge": -0.62, "hydrogen_bonds_accepted": 3, "angle_from_the_leaving_atom": 82}], "other_imaginary_modes_counted_as_real_per_cm": ["9i"]}, {"point": "intermediate 1", "what": "an adduct", "molecules": "Si₃H₆O₂F₃⁻ + HF + NH₄⁺ + 3 H₂O", "free_energy_at_25_C_kJ_per_mol": {"ωB97M-V": 5.9, "PBE0-D3(BJ)": 11.2, "r²SCAN-D4": 3.3, "LC-ωPBE-D3(BJ)": 11.5, "ωB97M-V in C-PCM": 10.2}, "energy_without_thermal_terms_by_ωB97M-V_kJ_per_mol": -70.2, "centre": "Si2", "centre's_charge": 1.99, "centre's_neighbours": [{"atoms": "Si2–O6", "group": "O(Si), which leaves", "length_ang": 1.669, "bond_order": 0.66, "charge": -1.0, "hydrogen_bonds_accepted": 1}, {"atoms": "Si2–F1", "group": "F", "length_ang": 1.705, "bond_order": 0.49, "charge": -0.61, "hydrogen_bonds_accepted": 1, "angle_from_the_leaving_atom": 91}, {"atoms": "Si2–F3", "group": "F", "length_ang": 1.636, "bond_order": 0.6, "charge": -0.59, "hydrogen_bonds_accepted": 0, "angle_from_the_leaving_atom": 120}, {"atoms": "Si2–O4", "group": "O(Si)", "length_ang": 1.664, "bond_order": 0.67, "charge": -1.01, "hydrogen_bonds_accepted": 1, "angle_from_the_leaving_atom": 120}, {"atoms": "Si2–F9", "group": "F", "length_ang": 1.717, "bond_order": 0.49, "charge": -0.62, "hydrogen_bonds_accepted": 0, "angle_from_the_leaving_atom": 91}]}, {"point": "saddle 2", "what": "Between the two ends of its descents, Si2–F9 forms, H25 moves from O12 to O11, H26 moves from O11 to O6 and H27 moves from F9 to O12.", "unstable_mode_per_cm": "142i", "that_mode_mostly_changes": ["Si2–F9", "F9–H27", "O12–H27"], "free_energy_at_25_C_kJ_per_mol": {"ωB97M-V": 27.8, "PBE0-D3(BJ)": 41.8, "r²SCAN-D4": 20.7, "LC-ωPBE-D3(BJ)": 36.9, "ωB97M-V in C-PCM": 41.4}, "energy_without_thermal_terms_by_ωB97M-V_kJ_per_mol": -44.4, "centre": "Si2", "centre's_charge": 1.95, "centre's_neighbours": [{"atoms": "Si2–O6", "group": "O(Si), which leaves", "length_ang": 1.722, "bond_order": 0.58, "charge": -1.0, "hydrogen_bonds_accepted": 1}, {"atoms": "Si2–F1", "group": "F", "length_ang": 1.669, "bond_order": 0.54, "charge": -0.63, "hydrogen_bonds_accepted": 0, "angle_from_the_leaving_atom": 89}, {"atoms": "Si2–F3", "group": "F", "length_ang": 1.694, "bond_order": 0.52, "charge": -0.6, "hydrogen_bonds_accepted": 1, "angle_from_the_leaving_atom": 162}, {"atoms": "Si2–O4", "group": "O(Si)", "length_ang": 1.671, "bond_order": 0.64, "charge": -1.03, "hydrogen_bonds_accepted": 0, "angle_from_the_leaving_atom": 101}, {"atoms": "Si2–F8", "group": "F", "length_ang": 1.688, "bond_order": 0.52, "charge": -0.62, "hydrogen_bonds_accepted": 0, "angle_from_the_leaving_atom": 90}, {"atoms": "Si2–F9", "group": "F", "length_ang": 2.377, "bond_order": 0.15, "charge": -0.56, "hydrogen_bonds_accepted": 2, "angle_from_the_leaving_atom": 82}], "other_changing_bonds": [{"atoms": "F9–H27", "length_ang": 1.16, "bond_order": 0.39}, {"atoms": "O12–H27", "length_ang": 1.189, "bond_order": 0.44}]}, {"point": "intermediate 2", "what": "an adduct", "molecules": "Si₃H₇O₂F₄⁻ + NH₄⁺ + 3 H₂O", "free_energy_at_25_C_kJ_per_mol": {"ωB97M-V": -3.5, "PBE0-D3(BJ)": 11.2, "r²SCAN-D4": -5.5, "LC-ωPBE-D3(BJ)": 3.7, "ωB97M-V in C-PCM": 5.8}, "energy_without_thermal_terms_by_ωB97M-V_kJ_per_mol": -84.2, "centre": "Si2", "centre's_charge": 1.96, "centre's_neighbours": [{"atoms": "Si2–O6", "group": "OH(Si), which leaves", "length_ang": 1.905, "bond_order": 0.38, "charge": -0.85, "hydrogen_bonds_accepted": 0}, {"atoms": "Si2–F1", "group": "F", "length_ang": 1.721, "bond_order": 0.49, "charge": -0.61, "hydrogen_bonds_accepted": 1, "angle_from_the_leaving_atom": 87}, {"atoms": "Si2–F3", "group": "F", "length_ang": 1.68, "bond_order": 0.54, "charge": -0.64, "hydrogen_bonds_accepted": 0, "angle_from_the_leaving_atom": 177}, {"atoms": "Si2–O4", "group": "O(Si)", "length_ang": 1.745, "bond_order": 0.55, "charge": -1.01, "hydrogen_bonds_accepted": 1, "angle_from_the_leaving_atom": 89}, {"atoms": "Si2–F8", "group": "F", "length_ang": 1.701, "bond_order": 0.49, "charge": -0.62, "hydrogen_bonds_accepted": 0, "angle_from_the_leaving_atom": 86}, {"atoms": "Si2–F9", "group": "F", "length_ang": 1.683, "bond_order": 0.52, "charge": -0.64, "hydrogen_bonds_accepted": 0, "angle_from_the_leaving_atom": 87}]}, {"point": "saddle 3", "what": "Between the two ends of its descents, Si2–O6 breaks.", "unstable_mode_per_cm": "51i", "that_mode_mostly_changes": ["Si2–O6"], "free_energy_at_25_C_kJ_per_mol": {"ωB97M-V": 10.0, "PBE0-D3(BJ)": 24.3, "r²SCAN-D4": 11.5, "LC-ωPBE-D3(BJ)": 22.5, "ωB97M-V in C-PCM": 17.6}, "energy_without_thermal_terms_by_ωB97M-V_kJ_per_mol": -64.9, "centre": "Si2", "centre's_charge": 2.03, "centre's_neighbours": [{"atoms": "Si2–O6", "group": "OH(Si), which leaves", "length_ang": 2.976, "bond_order": 0.05, "charge": -0.9, "hydrogen_bonds_accepted": 0}, {"atoms": "Si2–F1", "group": "F", "length_ang": 1.657, "bond_order": 0.57, "charge": -0.58, "hydrogen_bonds_accepted": 1, "angle_from_the_leaving_atom": 71}, {"atoms": "Si2–F3", "group": "F", "length_ang": 1.688, "bond_order": 0.52, "charge": -0.62, "hydrogen_bonds_accepted": 0, "angle_from_the_leaving_atom": 87}, {"atoms": "Si2–O4", "group": "O(Si)", "length_ang": 1.673, "bond_order": 0.66, "charge": -1.0, "hydrogen_bonds_accepted": 1, "angle_from_the_leaving_atom": 73}, {"atoms": "Si2–F8", "group": "F", "length_ang": 1.692, "bond_order": 0.52, "charge": -0.61, "hydrogen_bonds_accepted": 1, "angle_from_the_leaving_atom": 85}, {"atoms": "Si2–F9", "group": "F", "length_ang": 1.63, "bond_order": 0.59, "charge": -0.6, "hydrogen_bonds_accepted": 0, "angle_from_the_leaving_atom": 177}]}, {"point": "the products' complex", "molecules": "Si₂H₃OF₄⁻ + SiH₄O + NH₄⁺ + 3 H₂O", "free_energy_at_25_C_kJ_per_mol": {"ωB97M-V": -6.6, "PBE0-D3(BJ)": 1.2, "r²SCAN-D4": -8.1, "LC-ωPBE-D3(BJ)": 0.9, "ωB97M-V in C-PCM": 1.1}, "energy_without_thermal_terms_by_ωB97M-V_kJ_per_mol": -82.1, "centre": "Si2", "centre's_charge": 2.04, "centre's_neighbours": [{"atoms": "Si2–O6", "group": "OH(Si), which leaves", "length_ang": 3.904, "bond_order": 0, "charge": -0.9, "hydrogen_bonds_accepted": 1}, {"atoms": "Si2–F1", "group": "F", "length_ang": 1.691, "bond_order": 0.52, "charge": -0.63, "hydrogen_bonds_accepted": 0}, {"atoms": "Si2–F3", "group": "F", "length_ang": 1.632, "bond_order": 0.6, "charge": -0.59, "hydrogen_bonds_accepted": 0}, {"atoms": "Si2–O4", "group": "O(Si)", "length_ang": 1.66, "bond_order": 0.67, "charge": -1.01, "hydrogen_bonds_accepted": 1}, {"atoms": "Si2–F8", "group": "F", "length_ang": 1.708, "bond_order": 0.5, "charge": -0.62, "hydrogen_bonds_accepted": 1}, {"atoms": "Si2–F9", "group": "F", "length_ang": 1.631, "bond_order": 0.61, "charge": -0.6, "hydrogen_bonds_accepted": 0}]}], "barrier": {"at_25_C_kJ_per_mol": {"ωB97M-V": 27.8, "PBE0-D3(BJ)": 41.8, "r²SCAN-D4": 20.7, "LC-ωPBE-D3(BJ)": 36.9, "ωB97M-V in C-PCM": 41.4}, "range_over_the_methods_kJ_per_mol": 21.1, "that_range_as_percent_of_ωB97M-V's_barrier": 76, "by_ωB97M-V_it_runs": "from the separate reactants to saddle 2", "its_parts_by_ωB97M-V_kJ_per_mol": {"energy_in_a_vacuum": 6.1, "the_continuum": -50.5, "zero_point_energy": 9.0, "thermal_enthalpy": -4.5, "minus_T_times_entropy": 67.6}, "the_same_rise_by_the_structures'_B3LYP-D4_kJ_per_mol": 50.9}, "rates": [{"celsius": 25, "barrier_by_ωB97M-V_kJ_per_mol": 27.8, "log10_of_the_rate_per_second_with_1_mol_per_L_of_etchant_with_its_parts_together": {"ωB97M-V": 7.9, "PBE0-D3(BJ)": 5.5, "r²SCAN-D4": 9.2, "LC-ωPBE-D3(BJ)": 6.3, "ωB97M-V in C-PCM": 5.5}}, {"celsius": 80, "barrier_by_ωB97M-V_kJ_per_mol": 39.7, "log10_of_the_rate_per_second_with_1_mol_per_L_of_etchant_with_its_parts_together": {"ωB97M-V": 7.0, "PBE0-D3(BJ)": 4.9, "r²SCAN-D4": 8.0, "LC-ωPBE-D3(BJ)": 5.6, "ωB97M-V in C-PCM": 5.0}}], "another_path": {"mechanism": "associative: the centre takes a new group, and the bond breaks afterwards", "points": ["the reactants' complex", "saddle 1", "intermediate 1", {"point": "saddle 4", "what": "Between the two ends of its descents, Si2–F9 forms and H27 moves from F9 to O12.", "unstable_mode_per_cm": "154i", "that_mode_mostly_changes": ["Si2–F9", "O12–H27", "F9–H27"], "free_energy_at_25_C_kJ_per_mol": {"ωB97M-V": 30.4, "PBE0-D3(BJ)": 43.0, "r²SCAN-D4": 25.4, "LC-ωPBE-D3(BJ)": 38.4, "ωB97M-V in C-PCM": 43.7}, "energy_without_thermal_terms_by_ωB97M-V_kJ_per_mol": -46.5, "centre": "Si2", "centre's_charge": 1.95, "centre's_neighbours": [{"atoms": "Si2–O6", "group": "O(Si), which leaves", "length_ang": 1.727, "bond_order": 0.57, "charge": -1.0, "hydrogen_bonds_accepted": 1}, {"atoms": "Si2–F1", "group": "F", "length_ang": 1.704, "bond_order": 0.49, "charge": -0.6, "hydrogen_bonds_accepted": 1, "angle_from_the_leaving_atom": 88}, {"atoms": "Si2–F3", "group": "F", "length_ang": 1.688, "bond_order": 0.52, "charge": -0.62, "hydrogen_bonds_accepted": 0, "angle_from_the_leaving_atom": 90}, {"atoms": "Si2–O4", "group": "O(Si)", "length_ang": 1.684, "bond_order": 0.63, "charge": -1.03, "hydrogen_bonds_accepted": 0, "angle_from_the_leaving_atom": 99}, {"atoms": "Si2–F8", "group": "F", "length_ang": 1.673, "bond_order": 0.55, "charge": -0.63, "hydrogen_bonds_accepted": 0, "angle_from_the_leaving_atom": 164}, {"atoms": "Si2–F9", "group": "FH", "length_ang": 2.193, "bond_order": 0.21, "charge": -0.53, "hydrogen_bonds_accepted": 0, "angle_from_the_leaving_atom": 84}], "other_changing_bonds": [{"atoms": "F9–H27", "length_ang": 1.097, "bond_order": 0.45}, {"atoms": "O12–H27", "length_ang": 1.26, "bond_order": 0.37}]}, {"point": "intermediate 3", "what": "an adduct", "molecules": "Si₃H₆O₂F₄²⁻ + NH₄⁺ + H₃O⁺ + 2 H₂O", "free_energy_at_25_C_kJ_per_mol": {"ωB97M-V": 4.0, "PBE0-D3(BJ)": 16.2, "r²SCAN-D4": -3.0, "LC-ωPBE-D3(BJ)": 9.7, "ωB97M-V in C-PCM": 18.1}, "energy_without_thermal_terms_by_ωB97M-V_kJ_per_mol": -78.3, "centre": "Si2", "centre's_charge": 1.94, "centre's_neighbours": [{"atoms": "Si2–O6", "group": "O(Si), which leaves", "length_ang": 1.806, "bond_order": 0.48, "charge": -0.97, "hydrogen_bonds_accepted": 1}, {"atoms": "Si2–F1", "group": "F", "length_ang": 1.742, "bond_order": 0.47, "charge": -0.61, "hydrogen_bonds_accepted": 1, "angle_from_the_leaving_atom": 89}, {"atoms": "Si2–F3", "group": "F", "length_ang": 1.701, "bond_order": 0.52, "charge": -0.65, "hydrogen_bonds_accepted": 0, "angle_from_the_leaving_atom": 177}, {"atoms": "Si2–O4", "group": "O(Si)", "length_ang": 1.762, "bond_order": 0.52, "charge": -1.01, "hydrogen_bonds_accepted": 1, "angle_from_the_leaving_atom": 91}, {"atoms": "Si2–F8", "group": "F", "length_ang": 1.714, "bond_order": 0.48, "charge": -0.63, "hydrogen_bonds_accepted": 0, "angle_from_the_leaving_atom": 89}, {"atoms": "Si2–F9", "group": "F", "length_ang": 1.697, "bond_order": 0.5, "charge": -0.65, "hydrogen_bonds_accepted": 0, "angle_from_the_leaving_atom": 89}]}, {"point": "saddle 5", "what": "Between the two ends of its descents, H22 moves from O11 to O6.", "unstable_mode_per_cm": "523i", "that_mode_mostly_changes": ["O6–H22", "O11–H22"], "free_energy_at_25_C_kJ_per_mol": {"ωB97M-V": -2.4, "PBE0-D3(BJ)": 9.2, "r²SCAN-D4": -9.6, "LC-ωPBE-D3(BJ)": 2.6, "ωB97M-V in C-PCM": 8.8}, "energy_without_thermal_terms_by_ωB97M-V_kJ_per_mol": -78.3, "note": "By ωB97M-V, with the thermal terms, it lies under a neighbouring minimum, and so is no barrier from that side.", "centre": "Si2", "centre's_charge": 1.95, "centre's_neighbours": [{"atoms": "Si2–O6", "group": "OH(Si), which leaves", "length_ang": 1.849, "bond_order": 0.43, "charge": -0.91, "hydrogen_bonds_accepted": 0}, {"atoms": "Si2–F1", "group": "F", "length_ang": 1.731, "bond_order": 0.48, "charge": -0.61, "hydrogen_bonds_accepted": 1, "angle_from_the_leaving_atom": 88}, {"atoms": "Si2–F3", "group": "F", "length_ang": 1.691, "bond_order": 0.53, "charge": -0.64, "hydrogen_bonds_accepted": 0, "angle_from_the_leaving_atom": 177}, {"atoms": "Si2–O4", "group": "O(Si)", "length_ang": 1.754, "bond_order": 0.53, "charge": -1.01, "hydrogen_bonds_accepted": 1, "angle_from_the_leaving_atom": 90}, {"atoms": "Si2–F8", "group": "F", "length_ang": 1.708, "bond_order": 0.49, "charge": -0.63, "hydrogen_bonds_accepted": 0, "angle_from_the_leaving_atom": 88}, {"atoms": "Si2–F9", "group": "F", "length_ang": 1.69, "bond_order": 0.51, "charge": -0.65, "hydrogen_bonds_accepted": 0, "angle_from_the_leaving_atom": 88}], "other_changing_bonds": [{"atoms": "O6–H22", "length_ang": 1.207, "bond_order": 0.41}, {"atoms": "O11–H22", "length_ang": 1.208, "bond_order": 0.42}]}, "intermediate 2", "saddle 3", "the products' complex"], "barrier_at_25_C_kJ_per_mol": {"ωB97M-V": 30.4, "PBE0-D3(BJ)": 43.0, "r²SCAN-D4": 25.4, "LC-ωPBE-D3(BJ)": 38.4, "ωB97M-V in C-PCM": 43.7}}, "other_minima": [{"point": "intermediate 4", "what": "an adduct", "molecules": "Si₃H₈O₃F₃⁻ + HF + NH₄⁺ + 2 H₂O", "free_energy_at_25_C_kJ_per_mol": {"ωB97M-V": 17.8, "PBE0-D3(BJ)": 29.5, "r²SCAN-D4": 13.2, "LC-ωPBE-D3(BJ)": 22.8, "ωB97M-V in C-PCM": 25.2}, "energy_without_thermal_terms_by_ωB97M-V_kJ_per_mol": -62.9, "centre": "Si2", "centre's_charge": 1.93, "centre's_neighbours": [{"atoms": "Si2–O6", "group": "O(Si), which leaves", "length_ang": 1.746, "bond_order": 0.54, "charge": -1.0, "hydrogen_bonds_accepted": 1}, {"atoms": "Si2–F1", "group": "F", "length_ang": 1.699, "bond_order": 0.52, "charge": -0.64, "hydrogen_bonds_accepted": 0, "angle_from_the_leaving_atom": 170}, {"atoms": "Si2–F3", "group": "F", "length_ang": 1.686, "bond_order": 0.51, "charge": -0.64, "hydrogen_bonds_accepted": 0, "angle_from_the_leaving_atom": 90}, {"atoms": "Si2–O4", "group": "O(Si)", "length_ang": 1.728, "bond_order": 0.57, "charge": -1.0, "hydrogen_bonds_accepted": 1, "angle_from_the_leaving_atom": 96}, {"atoms": "Si2–F8", "group": "F", "length_ang": 1.705, "bond_order": 0.49, "charge": -0.62, "hydrogen_bonds_accepted": 0, "angle_from_the_leaving_atom": 90}, {"atoms": "Si2–O13", "group": "OH₂", "length_ang": 1.983, "bond_order": 0.35, "charge": -0.68, "hydrogen_bonds_accepted": 0, "angle_from_the_leaving_atom": 85}]}], "ways_into_side_wells": [{"from": "intermediate 1", "to": "intermediate 4", "point": "saddle 6", "what": "Between the two ends of its descents, Si2–O13 forms.", "unstable_mode_per_cm": "88i", "that_mode_mostly_changes": ["Si2–O13"], "free_energy_at_25_C_kJ_per_mol": {"ωB97M-V": 26.6, "PBE0-D3(BJ)": 37.9, "r²SCAN-D4": 24.0, "LC-ωPBE-D3(BJ)": 33.4, "ωB97M-V in C-PCM": 32.2}, "energy_without_thermal_terms_by_ωB97M-V_kJ_per_mol": -43.7, "centre": "Si2", "centre's_charge": 1.97, "centre's_neighbours": [{"atoms": "Si2–O6", "group": "O(Si), which leaves", "length_ang": 1.7, "bond_order": 0.62, "charge": -0.99, "hydrogen_bonds_accepted": 1}, {"atoms": "Si2–F1", "group": "F", "length_ang": 1.661, "bond_order": 0.58, "charge": -0.61, "hydrogen_bonds_accepted": 0, "angle_from_the_leaving_atom": 148}, {"atoms": "Si2–F3", "group": "F", "length_ang": 1.676, "bond_order": 0.53, "charge": -0.63, "hydrogen_bonds_accepted": 0, "angle_from_the_leaving_atom": 89}, {"atoms": "Si2–O4", "group": "O(Si)", "length_ang": 1.675, "bond_order": 0.63, "charge": -1.01, "hydrogen_bonds_accepted": 1, "angle_from_the_leaving_atom": 107}, {"atoms": "Si2–F8", "group": "F", "length_ang": 1.704, "bond_order": 0.51, "charge": -0.62, "hydrogen_bonds_accepted": 0, "angle_from_the_leaving_atom": 89}, {"atoms": "Si2–O13", "group": "OH₂", "length_ang": 2.808, "bond_order": 0.08, "charge": -0.79, "hydrogen_bonds_accepted": 0, "angle_from_the_leaving_atom": 76}]}], "net_reaction": {"about": "That bond's reaction with the neutral reagent, between separate molecules in the continuum with no explicit water, each at 1 mol/L but for water, which is pure. Against eight measured equilibria, ωB97M-V's net reactions are 28 kJ/mol (109%) too favourable for the four in which HF replaces a borate's OH, and 6 (47%) off on average for the rest. Against the NBS tables (Wagman et al., J. Phys. Chem. Ref. Data 11, Suppl. 2, 1982), ωB97M-V in SMD hydrates a lone HF 14 kJ/mol (43%) too weakly, and a water 4 kJ/mol (16%) too strongly, which by itself makes the side with HF too high.", "smiles": "F + F[Si](F)(O[SiH3])O[SiH3] >> F[Si](F)(F)O[SiH3] + O[SiH3]", "free_energy_at_25_C_kJ_per_mol": {"ωB97M-V": -13.7, "PBE0-D3(BJ)": -11.6, "r²SCAN-D4": -17.3, "LC-ωPBE-D3(BJ)": -9.1, "CCSD(T)": -13.4, "ωB97M-V in C-PCM": -10.6}, "energy_without_thermal_terms_by_ωB97M-V_kJ_per_mol": -11.5}, "other_saddles_or_held_points": {"about": "These are the structures' own B3LYP-D4 energies, with no thermal terms, above the reactants' complex. None is on the paths above.", "list": [{"between": ["intermediate 4", "an adduct"], "is_a_saddle": true, "energy_kJ_per_mol": -0.4, "changing_bonds_ang": ["O–H 1.22", "O–H 1.20"]}, {"between": ["the products' complex", "an adduct"], "is_a_saddle": true, "energy_kJ_per_mol": 16.9, "changing_bonds_ang": ["Si–O 2.33", "F–H 1.15", "O–H 1.20"]}]}, "starts_in_the_search": 9473, "series": ["Si–OSiH₃, with F or OSiH₃ on the centre, in which what changes is the number of OSiH₃ groups on the centre", "Si(OSiH₃)–OSiH₃, with OH or F on the centre, in which what changes is the number of F groups on the centre", "Si(OSiH₃)F₂–OSiH₃ with each etchant"], "structures_ang": {"the separate cluster": ["F 0.261 2.665 0.626", "Si -0.542 1.388 0.104", "F -1.991 1.951 -0.260", "O 0.155 0.840 -1.214", "Si 0.895 -0.224 -2.245", "O -0.681 0.331 1.283", "Si -0.407 -1.057 2.145", "H 0.279 -0.064 -3.579", "H 0.693 -1.600 -1.737", "H 2.336 0.105 -2.293", "H 0.588 -1.880 1.422", "H 0.105 -0.674 3.479", "H -1.691 -1.781 2.269"], "the reactants' complex": ["F -3.222 -0.297 2.711", "Si -2.174 -0.014 1.533", "F -0.766 -0.139 2.277", "O -2.446 1.474 1.031", "Si -2.309 2.632 -0.151", "O -2.364 -1.183 0.466", "Si -2.223 -1.765 -1.081", "F -0.161 0.491 -0.427", "F 0.702 0.341 -2.582", "N 1.439 -1.567 0.503", "O 2.351 -1.857 -2.201", "O 3.002 0.053 2.236", "O 1.410 2.002 1.158", "H -3.405 3.596 0.100", "H -1.009 3.322 -0.039", "H -2.479 2.023 -1.486", "H -0.874 -2.337 -1.272", "H -3.241 -2.831 -1.220", "H -2.484 -0.686 -2.056", "H 0.298 0.430 -1.631", "H 2.117 -1.137 1.170", "H 0.983 -2.378 0.930", "H 0.735 -0.843 0.255", "H 1.916 -1.842 -0.380", "H 1.832 -1.065 -2.453", "H 3.271 -1.629 -2.404", "H 3.930 0.182 1.988", "H 2.522 0.836 1.866", "H 1.830 2.682 0.611", "H 0.820 1.505 0.544"], "saddle 1": ["F -1.303 -1.585 -1.902", "Si -2.391 -0.660 -1.165", "F -3.683 -1.138 -2.034", "O -2.847 -1.124 0.308", "Si -2.510 -0.955 1.920", "O -2.356 0.908 -1.538", "Si -1.660 2.346 -1.097", "F -0.475 -0.110 -0.065", "F 2.703 -0.469 2.035", "N 1.535 -0.063 -1.925", "O 1.035 -2.361 0.554", "O 0.914 1.077 1.736", "O 3.917 -0.150 -0.427", "H -2.276 0.466 2.259", "H -1.341 -1.776 2.299", "H -3.709 -1.443 2.641", "H -2.444 3.401 -1.778", "H -0.255 2.411 -1.557", "H -1.737 2.541 0.366", "H 0.307 0.659 1.058", "H 0.749 -0.061 -1.237", "H 1.472 -0.901 -2.512", "H 1.473 0.767 -2.523", "H 2.449 -0.063 -1.411", "H 0.413 -1.636 0.342", "H 1.710 -1.921 1.099", "H 0.383 1.196 2.540", "H 3.589 -0.247 0.492", "H 1.911 0.217 1.946", "H 4.426 0.675 -0.425"], "intermediate 1": ["F -1.020 -0.296 -0.877", "Si 0.434 -0.199 -1.761", "F -0.408 -0.563 -3.116", "O 1.076 -1.413 -0.822", "Si 2.533 -2.208 -0.855", "O 0.625 1.397 -1.312", "Si 1.770 2.517 -1.771", "F 0.448 1.053 2.745", "F 1.860 -0.130 -2.716", "N -0.194 -1.540 1.797", "O -0.660 2.250 0.991", "O -3.001 0.891 0.509", "O -3.010 -1.403 2.063", "H 3.661 -1.269 -0.658", "H 2.704 -2.950 -2.126", "H 2.491 -3.167 0.274", "H 1.733 2.745 -3.233", "H 1.401 3.768 -1.069", "H 3.126 2.101 -1.348", "H 0.213 -2.329 2.308", "H -0.033 1.586 1.992", "H 0.127 -0.649 2.220", "H 0.119 -1.568 0.809", "H -1.238 -1.580 1.856", "H -1.586 1.911 0.931", "H -0.240 1.955 0.148", "H -3.776 1.288 0.084", "H -2.476 0.480 -0.208", "H -3.162 -0.587 1.532", "H -3.517 -2.094 1.612"], "saddle 2": ["F 0.001 -1.022 -1.913", "Si 0.195 -1.057 -0.256", "F -1.189 -2.032 -0.174", "O 1.323 -2.283 -0.114", "Si 2.935 -2.385 -0.377", "O 1.227 0.317 -0.365", "Si 1.700 1.377 0.804", "F -0.061 -0.717 1.377", "F -1.499 0.601 -0.433", "N -2.428 0.751 2.130", "O 1.286 1.514 -2.809", "O -1.147 2.142 -2.170", "O -2.760 -2.050 2.081", "H 3.332 -3.805 -0.218", "H 3.701 -1.565 0.597", "H 3.293 -1.938 -1.748", "H 2.417 0.706 1.915", "H 0.562 2.151 1.358", "H 2.634 2.327 0.148", "H -2.646 -0.266 2.248", "H 1.924 2.241 -2.738", "H -1.702 1.029 2.798", "H -3.268 1.317 2.286", "H -2.074 0.879 1.159", "H -0.204 1.972 -2.511", "H 1.386 0.990 -1.973", "H -1.340 1.360 -1.296", "H -1.753 1.957 -2.906", "H -3.635 -2.382 1.828", "H -2.212 -2.130 1.271"], "intermediate 2": ["F -0.658 -2.525 0.622", "Si -0.639 -0.913 1.223", "F -0.481 -1.481 2.796", "O -0.633 0.765 1.700", "Si -1.621 1.636 2.673", "O -0.847 -0.349 -0.585", "Si -2.289 0.129 -1.312", "F -2.339 -0.951 1.285", "F 1.021 -0.852 0.956", "N 1.058 2.170 0.027", "O 1.028 -0.897 -2.145", "O 3.139 0.544 -1.098", "O 1.149 -3.439 -1.181", "H -1.869 0.954 3.969", "H -2.933 1.926 2.043", "H -0.943 2.931 2.940", "H -3.231 -1.004 -1.428", "H -2.881 1.241 -0.545", "H -1.896 0.590 -2.664", "H 1.442 2.990 0.508", "H 1.174 -1.851 -1.923", "H -0.036 -0.559 -1.230", "H 0.493 2.489 -0.768", "H 1.838 1.580 -0.328", "H 0.479 -3.204 -0.501", "H 3.768 0.977 -1.697", "H 1.835 -0.424 -1.833", "H 3.687 0.040 -0.474", "H 0.448 1.622 0.687", "H 0.737 -4.134 -1.715"], "saddle 3": ["F -0.733 -0.348 2.323", "Si 0.863 -0.473 1.893", "F 1.116 1.003 2.672", "O 1.969 -0.055 0.710", "Si 2.897 1.307 0.523", "O -0.609 1.059 -0.191", "Si -1.192 2.588 -0.039", "F 0.438 -1.833 0.981", "F 1.588 -1.350 3.060", "N -1.770 -2.054 -0.772", "O -0.254 -0.333 -2.474", "O 2.010 -1.550 -1.646", "O -3.238 -0.426 1.033", "H 3.643 1.110 -0.744", "H 2.080 2.535 0.415", "H 3.866 1.446 1.636", "H -2.567 2.709 -0.596", "H -0.331 3.581 -0.733", "H -1.225 2.893 1.409", "H -2.186 -2.928 -1.106", "H -0.233 0.057 -3.359", "H -2.462 -1.504 -0.217", "H -1.423 -1.488 -1.571", "H -0.965 -2.248 -0.155", "H -0.471 0.655 -1.083", "H 0.631 -0.760 -2.325", "H 2.845 -1.293 -2.065", "H 2.020 -1.107 -0.766", "H -3.873 -0.877 1.611", "H -2.435 -0.316 1.576"], "the products' complex": ["F -0.298 3.127 1.661", "Si 0.332 1.597 2.010", "F 1.731 2.011 1.279", "O -0.888 0.836 1.179", "Si -2.140 1.393 0.235", "O 1.085 0.555 -1.677", "Si 1.648 2.063 -2.048", "F 1.021 0.080 2.385", "F 0.169 1.890 3.606", "N -1.038 -1.990 1.666", "O 2.108 -1.107 0.116", "O -0.740 -1.255 -2.571", "O 0.173 -2.949 -0.661", "H -2.800 0.179 -0.299", "H -1.641 2.221 -0.882", "H -3.107 2.162 1.051", "H 0.874 3.122 -1.359", "H 1.486 2.242 -3.512", "H 3.082 2.189 -1.685", "H -0.521 -2.276 2.503", "H 1.526 -1.869 -0.102", "H -2.023 -2.256 1.771", "H 1.796 -0.788 0.985", "H -0.630 -2.456 0.821", "H 1.520 -0.005 -0.968", "H -1.639 -0.950 -2.372", "H -0.148 -0.507 -2.311", "H -0.960 -0.959 1.550", "H -0.211 -2.431 -1.417", "H 0.235 -3.870 -0.955"], "saddle 4": ["F 1.327 0.949 -0.544", "Si 0.295 0.471 -1.814", "F -0.579 -0.415 -2.954", "O -0.164 2.015 -2.305", "Si -1.034 3.225 -1.639", "O -0.935 0.181 -0.637", "Si -2.418 -0.512 -0.807", "F 1.643 0.344 -2.796", "F 1.015 -1.515 -1.229", "N 2.884 -0.594 1.118", "O 0.598 -1.273 2.652", "O 0.239 -2.827 0.566", "O -0.511 1.043 1.922", "H -0.494 3.627 -0.313", "H -2.461 2.851 -1.460", "H -0.967 4.394 -2.551", "H -2.320 -1.971 -1.067", "H -3.122 -0.318 0.486", "H -3.226 0.116 -1.880", "H 3.304 -1.406 0.652", "H 0.441 -1.546 3.568", "H 3.623 -0.047 1.572", "H 2.383 -0.010 0.419", "H 2.190 -0.914 1.826", "H 0.117 -0.410 2.512", "H -0.684 -3.108 0.453", "H 0.612 -2.105 -0.396", "H -0.644 0.799 0.971", "H 0.284 -2.289 1.414", "H -1.396 1.245 2.258"], "intermediate 3": ["F -0.676 -2.540 0.596", "Si -0.669 -0.890 1.154", "F -0.496 -1.472 2.743", "O -0.655 0.785 1.700", "Si -1.647 1.617 2.695", "O -0.853 -0.350 -0.559", "Si -2.228 0.185 -1.292", "F -2.375 -0.958 1.299", "F 1.014 -0.846 0.947", "N 1.037 2.179 0.064", "O 1.040 -0.980 -2.046", "O 3.048 0.497 -1.212", "O 1.191 -3.377 -1.115", "H -1.873 0.918 3.987", "H -2.975 1.897 2.090", "H -0.996 2.924 2.979", "H -3.243 -0.884 -1.462", "H -2.838 1.325 -0.569", "H -1.822 0.651 -2.644", "H 1.476 2.948 0.581", "H 1.191 -1.957 -1.789", "H 0.241 -0.671 -1.415", "H 0.483 2.574 -0.703", "H 1.776 1.569 -0.334", "H 0.494 -3.192 -0.439", "H 3.602 0.914 -1.892", "H 1.855 -0.457 -1.769", "H 3.666 0.038 -0.619", "H 0.404 1.628 0.707", "H 0.828 -4.075 -1.682"], "saddle 5": ["F -0.655 -2.543 0.618", "Si -0.649 -0.907 1.186", "F -0.501 -1.473 2.773", "O -0.644 0.773 1.690", "Si -1.631 1.628 2.673", "O -0.826 -0.366 -0.573", "Si -2.234 0.146 -1.302", "F -2.354 -0.960 1.276", "F 1.027 -0.857 0.970", "N 1.049 2.183 0.051", "O 0.997 -0.924 -2.054", "O 3.083 0.524 -1.157", "O 1.159 -3.415 -1.168", "H -1.855 0.951 3.977", "H -2.958 1.899 2.063", "H -0.972 2.937 2.928", "H -3.217 -0.952 -1.447", "H -2.834 1.275 -0.560", "H -1.831 0.607 -2.653", "H 1.467 2.967 0.562", "H 1.159 -1.891 -1.846", "H 0.101 -0.620 -1.303", "H 0.492 2.557 -0.724", "H 1.804 1.583 -0.336", "H 0.482 -3.212 -0.482", "H 3.667 0.942 -1.811", "H 1.812 -0.429 -1.769", "H 3.673 0.050 -0.550", "H 0.425 1.627 0.694", "H 0.763 -4.101 -1.726"], "intermediate 4": ["F 0.678 1.009 2.516", "Si 0.710 0.345 0.952", "F -0.899 0.799 0.733", "O 0.275 -1.246 1.463", "Si 1.077 -2.391 2.317", "O 0.828 -0.048 -0.745", "Si 2.104 -0.661 -1.581", "F 2.382 0.078 1.143", "F -3.097 -0.222 -1.578", "N -2.292 -1.828 0.576", "O -0.611 3.379 -1.217", "O -1.115 0.880 -2.271", "O 1.201 2.184 0.396", "H 2.191 -2.994 1.542", "H 1.628 -1.853 3.588", "H 0.099 -3.462 2.639", "H 2.577 -1.951 -1.022", "H 3.248 0.283 -1.647", "H 1.624 -0.900 -2.966", "H -2.349 -2.814 0.302", "H -1.316 3.815 -0.711", "H -1.315 -1.599 0.887", "H -2.571 -1.227 -0.227", "H -0.254 4.069 -1.801", "H 1.314 2.772 1.161", "H -0.392 0.483 -1.700", "H -2.940 -1.666 1.355", "H -1.103 1.829 -2.010", "H -2.222 0.303 -1.895", "H 0.539 2.634 -0.200"], "saddle 6": ["F 0.800 1.029 2.377", "Si 0.749 0.080 1.015", "F -0.792 0.670 0.723", "O 0.239 -1.425 1.543", "Si 1.020 -2.718 2.210", "O 0.994 -0.050 -0.662", "Si 2.350 -0.472 -1.514", "F 2.415 -0.190 1.248", "F -2.971 -0.384 -1.596", "N -2.515 -1.691 0.815", "O -0.827 3.375 -1.410", "O -1.012 0.784 -2.230", "O 1.428 2.684 0.210", "H 2.004 -3.295 1.264", "H 1.711 -2.330 3.464", "H -0.020 -3.729 2.513", "H 2.845 -1.813 -1.126", "H 3.436 0.524 -1.367", "H 1.932 -0.512 -2.937", "H -2.794 -2.675 0.742", "H -1.574 3.725 -0.898", "H -1.508 -1.625 1.076", "H -2.678 -1.209 -0.096", "H -0.659 4.041 -2.095", "H 1.290 3.142 1.052", "H -0.287 0.441 -1.639", "H -3.078 -1.237 1.542", "H -1.062 1.746 -2.002", "H -2.096 0.167 -1.885", "H 0.659 2.945 -0.338"]}, "run_times": ["search by a learned potential (OrbMol-v2) plus a model of solvation (30 atoms): 1,054 s on 32 vCPUs (AMD EPYC).", "convergence of saddles, with the descents to their ends, by B3LYP-D4 in C-PCM water, in PySCF, 8 runs (30 atoms): 478 to 1,096 s each on 16 vCPUs (AMD EPYC, Intel Xeon).", "relaxation of the lowest candidates by B3LYP-D4 in C-PCM water, in PySCF, 8 runs (30 atoms): 65 to 647 s each on 16 vCPUs (AMD EPYC).", "vibrations by B3LYP-D4 in C-PCM water, in PySCF, 12 runs (30 atoms): 647 to 1,018 s each on 32 vCPUs (AMD EPYC, Intel Xeon).", "def2-TZVPD single points in PySCF, in four functionals in SMD water, and in ωB97M-V also in C-PCM and a vacuum, 14 runs (30 atoms): 594 to 789 s each on 8 vCPUs (AMD EPYC, Intel Xeon).", "search by a learned potential (OrbMol-v2) plus a model of solvation, 3 runs (13 to 17 atoms): 125 to 483 s each on 16 vCPUs (AMD EPYC).", "relaxation of the lowest candidates by B3LYP-D4 in C-PCM water, in PySCF, 7 runs (2 to 17 atoms): 12 to 290 s each on 4 vCPUs (AMD EPYC).", "vibrations by B3LYP-D4 in C-PCM water, in PySCF, 3 runs (13 to 17 atoms): 110 to 161 s each on 16 vCPUs (AMD EPYC, Intel Xeon).", "def2-TZVPD single points in PySCF, in four functionals in SMD water, and in ωB97M-V also in C-PCM and a vacuum, 6 runs (2 to 17 atoms): 11 to 171 s each on 4 vCPUs (AMD EPYC).", "search by a learned potential (OrbMol-v2) plus a model of solvation, 3 runs (2 to 9 atoms): 11 to 175 s each on 4 vCPUs (AMD EPYC).", "vibrations by B3LYP-D4 in C-PCM water, in PySCF, 3 runs (2 to 9 atoms): 7 to 130 s each on 4 vCPUs (AMD EPYC)."]}